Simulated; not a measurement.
{"step": "Co(tmeda)Cl2* → CoCl2* + tmeda*", "abbreviations": {"tmeda": "tetramethylethylenediamine, C6H16N2"}, "face": "CoAl(110)", "about": "Part of a network of reactions for the thermal atomic layer deposition of CoAl on itself. The slab was cut from the crystal at rev-vdW-DF2's lattice (a = 2.839 Å), and is 6.2 Å thick, with its lowest 50% of atoms held and Al and Co outermost. It's the face that NiAl and RhAl have lowest in rev-vdW-DF2, and its surface energy is 5% above that of CoAl's own lowest, (210), at the middle of the film's range of chemical potentials. In rev-vdW-DF2's tests of this slab with Cl, CO and an adatom, a finer k-mesh than the energies' moved an energy of adsorption by up to 0.02 eV (0.8%), a wider cell (where the site was the same) by 0.006 eV (0.3%), and more held layers by 0.04 eV (1.9%), where the percentages are of those energies' mean size. The clean slab has no moment in rev-vdW-DF2, but r²SCAN+rVV10 has a magnetic state that is 41 meV an atom lower, which isn't used.", "method": "Plane-wave PAW DFT in our DFT code. rev-vdW-DF2 made the structures and vibrations, from starts that learned potentials proposed, and r²SCAN+rVV10, optB88-vdW and RPBE are single points on those structures. optB88-vdW is close kin to rev-vdW-DF2, so their agreement shows little, and RPBE has no dispersion, so it binds large fragments too weakly. A star marks what is adsorbed. Each fragment is alone in its cell on a clean face, where a film that grows is crowded and rough. Energies are electronic, with no zero-point energy unless they say so. The slab is Al56Co56, with its lowest 56 atoms held, in a cell of 1.60 nm² by 25 Å, with a dipole correction. Its k-mesh is 2×2 shifted for structures and 2×2 shifted for energies, which are extrapolated from a Gaussian smearing of 0.2 eV. Each energy had a search for lower electronic states. rev-vdW-DF2's also tested for a magnet, and the other methods have spin only where it found one. Wavenumbers are with the slab held still, so by the reduced mass the stretch of a bond to one of its atoms is too low, by up to about half where that atom is much the lighter. Reactants and products are each at their lowest found, and apart, from runs that aren't among those timed here. For a metal complex that any cycle doses, a whole silane, H2, O2, O3 and N2O, that is only among the forms in which it lands from the gas. Free molecules and solids were relaxed in rev-vdW-DF2 too, in cells and meshes of their own, and each method has one cutoff for them and the slab. Atoms count as bonded within 1.22 times the sum of their covalent radii plus 0.1 Å, and hollows of different stacking aren't told apart.", "search": "The learned potential PET-MAD began 64 scans, and refined the lowest, which it also tried at 24 other places. Another learned potential climbed from 32 copies of the lowest tops. DFT tried 3 of the lowest paths, and a lower one may exist. Moves between sites and conformers are taken to be faster than the step. One calculator jumped between all these structures, which is the likely cause of any warning on its trajectory's energy.", "known_errors": ["Against 15 barriers of small molecules on Ru, Rh, Ir and NiAl, derived from measurements (three are those of functionals that match molecular beams, one of them RPBE), the mean absolute error was 0.41 eV (46% of the mean size) in rev-vdW-DF2, 0.50 (55%) in r²SCAN+rVV10, 0.35 (39%) in optB88-vdW and 0.16 (18%) in RPBE. On average rev-vdW-DF2 put the 7 from the gas 0.56 eV (77%) too low, the 5 splittings on the surface 0.29 eV (31%) too low and the 3 recombinations 0.28 eV (22%) too high. In rev-vdW-DF2, 29 differences between them of over 0.2 eV (0.87 on average) were 58% off, and 86% had the right sign. So rev-vdW-DF2 missed our pass mark (0.2 eV and 25%, with differences under 50% off and 85% right in sign). RPBE met it. Trends between faces are barely tested. No measured case had a halogen, a precursor or a large ligand, or was on Mo or a silicide.", "In all 26 whole reactions that were checked against tabulated enthalpies (of metal halides, carbonyls and RuO₄), all four methods put the way from the gaseous precursor to the film too far uphill, by a mean 1.6 to 1.9 eV a molecule (47% to 57% of the mean size). Their spread doesn't show this error, and how it's shared among the steps is unknown.", "A random 162 steps were searched again on PET-MAD alone, about three times as hard and from another seed. In rev-vdW-DF2 its top was over 0.1 eV lower (about 14% of a typical barrier) in 24, and that much higher in 11. Only 10 of the lower ones were converged saddles that lead to the products, and those were at most 0.5 eV lower.", "As a test of the program alone, VASP made r²SCAN+rVV10 single points on the same structures for 1099 steps of smaller fragments without spin. Its barriers differed from our DFT code's by a mean 0.004 eV (0.6% of their mean size), and by at most 0.03."], "outcome": "On the lowest proposed path DFT couldn't converge this step's saddle, so the barrier is only an estimate, which may be too high or too low. The top is no stationary point: DFT relaxed it with its reacting coordinates held where PET-MAD's path was highest, and with springs on any other bond within the adsorbate that was about to part. Its distances from the slab were held too, as a first relaxation slid away from that point or was otherwise unsound. ", "reaction_energy_eV": {"rev-vdW-DF2": -0.27, "optB88-vdW": -0.23, "RPBE": 0.08, "signs": "differ, but only by RPBE's"}, "in_rev-vdW-DF2": {"apart": {"Co(tmeda)Cl2*": "Co to 1 Al and 1 Co; Cl to 2 Al and 1 Co; Cl to 1 Co", "CoCl2*": "Co to 2 Al and 2 Co; Cl to 1 Co (×2)", "tmeda*": "N to 1 Al (×2)"}, "at_the_top": {"bonds_to_the_slab_Å": {"Co1–Co(s)": [2.35, 2.38], "Co1–Al(s)": [2.47, 2.78], "Cl26–Co(s)": [2.29], "Cl27–Co(s)": [2.27]}, "own_bonds_Å": {"C2–N6": 1.46, "N6–C7": 1.44, "N6–C11": 1.47, "C11–C14": 1.53, "C14–N17": 1.47, "N17–C18": 1.46, "N17–C22": 1.45, "Co1–Cl26": 2.21, "Co1–Cl27": 2.2}, "bader_charge_e": -0.98, "bader_charges_e": {"Co1": 0.1, "C2": 0.34, "N6": -0.96, "C7": 0.34, "C11": 0.34, "C14": 0.31, "N17": -0.96, "C18": 0.33, "C22": 0.32, "Cl26": -0.56, "Cl27": -0.54}, "work_function_eV": {"clean": 5.01, "with_it": 4.12}, "moment_of_the_cell_μB": 3.38, "largest_move_of_a_slab_atom_Å": 0.25, "wavenumbers_cm-1": "29i 44 51 60 68 72 80 88 95 105 139 150 157 164 172 179 226 233 245 268 278 288 316 341 350 357 406 454 457 534 736 786 899 931 998 1006 1010 1020 1047 1058 1080 1108 1120 1133 1205 1212 1231 1240 1312 1322 1332 1336 1351 1355 1371 1374 1401 1406 1420 1426 1433 1434 1446 1452 1455 2502 2574 2666 2811 2837 2847 2852 2857 2904 2952 2986 2996 3006 3021 3031 3045", "structure_Å": "Co1 0.00 0.00 1.67; C2 4.04 0.79 4.30; H3 4.21 1.79 3.86; H4 3.00 0.76 4.65; H5 4.71 0.68 5.18; N6 4.28 -0.23 3.29; C7 5.61 -0.12 2.74; H8 5.69 -0.74 1.80; H9 5.85 0.92 2.51; H10 6.40 -0.52 3.41; C11 3.98 -1.60 3.73; H12 3.70 -1.59 4.80; H13 4.90 -2.20 3.68; C14 2.94 -2.38 2.93; H15 3.15 -3.45 3.10; H16 3.14 -2.20 1.83; N17 1.51 -2.13 3.16; C18 1.14 -1.66 4.50; H19 1.57 -0.67 4.69; H20 1.47 -2.36 5.30; H21 0.05 -1.58 4.55; C22 0.77 -3.35 2.84; H23 -0.31 -3.18 2.90; H24 1.02 -3.67 1.80; H25 1.06 -4.20 3.50; Cl26 -1.89 -1.03 2.18; Cl27 1.53 1.50 2.18; Al(s) -1.31 1.81 0.02; Al(s) 1.02 -1.47 -0.03; Co(s) 1.17 1.12 -0.03; Co(s) -1.46 -0.76 -0.04"}}, "notes": ["Whatever has over nine atoms other than H is in a wider cell than the rest. Each energy is taken against its own cell's clean slab."], "doubts": ["Some of these results are doubtful; see the notes after them."], "notes_on_the_results": {"doubts": ["Co(tmeda)Cl2* has a moment, but r²SCAN+rVV10 would make the whole slab a magnet. So that method ran without spin, and its energy includes rev-vdW-DF2's change with spin, of -0.65 eV.", "Co(tmeda)Cl2* has a moment in RPBE that differs from rev-vdW-DF2's by over 2 μB, so that energy may include the slab's own magnetism.", "CoCl2* has a moment, but r²SCAN+rVV10 would make the whole slab a magnet. So that method ran without spin, and its energy includes rev-vdW-DF2's change with spin, of -0.02 eV.", "The top has a moment, but r²SCAN+rVV10 would make the whole slab a magnet. So that method ran without spin, and its energy includes rev-vdW-DF2's change with spin, of -0.40 eV.", "The top has a moment in RPBE that differs from rev-vdW-DF2's by over 2 μB, so that energy may include the slab's own magnetism."]}, "run_times": ["a search for a fragment's poses with the learned potential PET-MAD (139 atoms): 1,098 s on 16 vCPUs (AMD EPYC).", "a search for a step's saddles with the learned potential PET-MAD (139 atoms): 6,319 s on 16 vCPUs (AMD EPYC).", "rev-vdW-DF2 search for a saddle and its ends in our DFT code, with the learned potential PET-MAD choosing the steps, 2 runs (139 atoms): 5,603 to 10,885 s each on 16 vCPUs (AMD EPYC, Intel Xeon).", "rev-vdW-DF2 relaxation of a slab in our DFT code (112 atoms): 90 s on 16 vCPUs (AMD EPYC).", "rev-vdW-DF2 single point on a slab in our DFT code, with a search for lower electronic states, 4 runs (112 to 139 atoms): 39 to 2,068 s each on 16 vCPUs (AMD EPYC).", "r²SCAN+rVV10 single point on a slab in our DFT code, with a search for lower electronic states, 2 runs (112 to 139 atoms): 209 to 229 s each on 16 vCPUs (AMD EPYC).", "optB88-vdW single point on a slab in our DFT code, with a search for lower electronic states, 2 runs (112 to 139 atoms): 59 to 3,051 s each on 16 vCPUs (AMD EPYC, Intel Xeon).", "RPBE single point on a slab in our DFT code, with a search for lower electronic states, 2 runs (112 to 139 atoms): 37 to 800 s each on 16 vCPUs (AMD EPYC).", "searches for saddles and their ends with a learned potential, and not DFT (139 atoms): 25 s on one shared H100.", "rev-vdW-DF2 relaxation of a held top in our DFT code, with the learned potential PET-MAD choosing the steps, 2 runs (139 atoms): 314 to 576 s each on 16 vCPUs (Intel Xeon).", "rev-vdW-DF2 force constants of an adsorbate by finite differences in our DFT code, 5 runs (139 atoms): 1,350 to 2,149 s each on 16 vCPUs (AMD EPYC, Intel Xeon)."]}